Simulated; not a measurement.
{"formula": "ZnSeO3", "space_group": "Pbca", "property": "relaxed structure and ground state", "method": {"name": "r²SCAN+rVV10", "program": "dft", "in_general": "The crystal is relaxed with density functional theory in a plane-wave PAW code, using r²SCAN+rVV10, with spin. That is r²SCAN, a meta-GGA functional, with the nonlocal rVV10 term for dispersion forces. DFT starts from a learned potential's guess (PET-MAD or PET-OMat) where that lies near the starting structure, and from the starting structure too where the guess goes far. A few collinear magnetic orders are tried wherever a moment survives, and the relaxation keeps the starting symmetry unless such an order lowers it. All this is at 0 K, for perfectly ordered crystals, without zero-point energy, spin–orbit coupling or a Hubbard U."}, "structure": {"cell": {"a": 6.177, "b": 11.999, "c": 7.091}, "sites": [["Zn", "8c", 0.1361, 0.0956, 0.1069], ["Se", "8c", 0.1105, 0.1432, 0.5489], ["O", "8c", 0.0193, 0.5919, 0.1506], ["O", "8c", 0.1561, 0.5665, 0.535], ["O", "8c", 0.2009, 0.2336, 0.9635]], "relaxed_in": "r²SCAN+rVV10", "starting_structure": "a measured one from the Crystallography Open Database", "before_relaxation": {"space_group": "Pbca", "cell": {"a": 6.225, "b": 11.976, "c": 7.188}, "sites": [["Zn", "8c", 0.1352, 0.0957, 0.1074], ["Se", "8c", 0.1118, 0.1425, 0.5445], ["O", "8c", 0.0154, 0.5932, 0.1518], ["O", "8c", 0.1602, 0.5655, 0.5311], ["O", "8c", 0.202, 0.234, 0.9657]]}}, "values": {"volume_Å3_per_atom": 13.14, "density_g_per_cm3": 4.86, "formation_energy_eV_per_atom": -1.234, "cohesive_energy_eV_per_atom": 3.82, "band_gap_eV": 4.66, "least_direct_gap_eV": 4.66, "magnetic_order": "none"}, "measured": ["Measured at an unlisted temperature: a = 6.225 Å, b = 11.976 Å and c = 7.188 Å (Bensch and Günter, Zeitschrift für Kristallographie 174, 291, 1986; COD 9017370). The relaxed volume is 1.9% smaller. In the measured cell, the relaxed fractional coordinates put every atom within 0.04 Å of its measured place."], "notes_on_the_results": {"notes": ["Relaxed ZnSeO₃: space group Pbca, 40 atoms in the primitive cell, 13.14 Å³ per atom, 4.86 g/cm³", "Neighbours: Zn has 5 O at 1.97 to 2.15 Å. Se has 3 O (1 at 1.69, 1 at 1.71 and 1 at 1.74 Å) [SeO₃ trigonal pyramid]. O1 has 1 Se at 1.74 Å and 2 Zn at 1.97 and 2.15 Å. O2 has 1 Se at 1.71 Å and 2 Zn at 2.01 and 2.10 Å. O3 has 1 Se at 1.69 Å and 1 Zn at 1.98 Å (Se–O–Zn 119°). The shortest Zn–Zn distance is 3.22 Å.", "Formation energy: −1.234 eV per atom, from hcp Zn (space group P6_3/mmc), trigonal Se (space group P3_121) and O₂ molecules.", "Magnetism: no moments survive from a start with parallel spins.", "Band gap (r²SCAN+rVV10): 4.66 eV, direct, at a point near k = (0.25, 0, 0.34). Here k is in the reciprocal axes of the conventional cell."]}, "run_times": {"this_calculation": ["The learned potential PET-MAD, first guess at the structure, which DFT may not use (40 atoms): 11 s on 4 vCPUs (Intel Xeon).", "r²SCAN+rVV10 single point, 2 runs (40 atoms): 11 s (18 k-points, spin-polarised) and 17 s (72 k-points) on 16 vCPUs (AMD EPYC).", "r²SCAN+rVV10 relaxation (40 atoms, 18 k-points, 6 steps): 18 s on 16 vCPUs (AMD EPYC).", "r²SCAN+rVV10 single point with band energies, 3 runs (40 atoms, 18 k-points): from 10 s (bands at 20 k-points) to 20 s (bands at 60 k-points) on 16 vCPUs (AMD EPYC), summing to 42 s.", "Together these used 24 vCPU-minutes."]}}